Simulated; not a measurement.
{"formula": "Rb3NaCr2O8", "space_group": "P-3m1", "property": "relaxed structure and formation energy", "method": {"name": "r²SCAN", "program": "dft", "known_error": "On oxides and halides in our tests, it missed measured formation enthalpies by 0.07 eV per atom and volumes by 1% on average. Its competing phases and elements may have used any of our builds. Put on one zero, their energies agreed within 0.13 meV per atom in nine of ten, but about one magnetic run in fifty ended in another state."}, "notes": ["A learned potential took the relaxation's first steps, and DFT finished it. No distortion of lower symmetry was looked for, except any that an order of spins or orbitals brings, so the crystal may be unstable against one.", "The hull is built from a list of measured and predicted phases of these elements, in the same method. Most of those were relaxed by a learned potential and then loosely by DFT, which in a few left the potential's cell as it was.", "In our tests the cohesive energies of 22 transition metals missed by 0.4 eV per atom on average, and a compound carries its elements' errors in proportion.", "A label such as Rb1 counts that element's sites, in the structure's order.", "The formation energy is relative to bcc Rb, bcc Na, antiferromagnetic bcc Cr and O₂ molecules.", "Our list of phases has no other structure of this formula, so none was compared.", "In a chromate or an alkali metal's vanadate, the gap in r²SCAN can be too wide, as four were by 15 to 23% in our tests."], "values": {"formation_energy_eV_per_atom": -2.137, "energy_above_hull_meV_per_atom": 0, "cohesive_energy_eV_per_atom": 4.5, "band_gap_eV": 3.36, "gap_is_direct": true, "least_direct_gap_eV": 3.36, "density_g_per_cm3": 3.57, "volume_Å3_per_atom": 17.01, "magnetic_order": "none", "dimensions_of_bonding": 3, "is_polar": false, "nearest_neighbours_Å": {"Cr–O": 1.62, "Na–O": 2.41, "Rb–O": 2.77}, "neighbours": {"Rb1": "12 O (6 at 3.04 and 6 at 3.44 Å)", "Rb2": "10 O (1 at 2.77, 6 at 2.99 and 3 at 3.20 Å)", "Na": "6 O at 2.41 Å [NaO₆ octahedron, angles 86 to 94°]", "Cr": "4 O (1 at 1.62 and 3 at 1.65 Å) [CrO₄ tetrahedron]", "O1": "1 Cr at 1.62 Å and 4 Rb (1 at 2.77 and 3 at 3.44 Å)", "O2": "1 Cr at 1.65 Å, 1 Na at 2.41 Å and 4 Rb (2 at 2.99, 1 at 3.04 and 1 at 3.20 Å)"}, "shortest_distances_of_other_pairs_Å": {"Rb–Cr": 3.37, "Rb–Na": 3.67}, "lowest_mixture_of_other_formulas": [{"formula": "Rb2CrO4", "space_group": "Pnma", "share_of_atoms": 0.75, "formation_energy_eV_per_atom": -2.148, "structure_is_from": "the Materials Project"}, {"formula": "Na2CrO4", "space_group": "Cmcm", "share_of_atoms": 0.25, "formation_energy_eV_per_atom": -2.063, "structure_is_from": "the Materials Project"}], "energy_above_that_mixture_meV_per_atom": -9}, "structure": {"cell": {"a": 5.952, "c": 7.759}, "sites": [["Rb", "1a", 0, 0, 0], ["Rb", "2d", "1/3", "2/3", 0.3324], ["Na", "1b", 0, 0, 0.5], ["Cr", "2d", "1/3", "2/3", 0.767], ["O", "2d", "1/3", "2/3", 0.9758], ["O", "6i", 0.1833, 0.8167, 0.6929]], "relaxed_in": "r²SCAN", "before_relaxation": {"source": "a calculated one, made by putting other elements into a structure from the Materials Project or the Crystallography Open Database and relaxing it with the learned potential PET-OMat", "space_group": "P-3m1", "cell": {"a": 6.083, "c": 7.871}, "sites": [["Rb", "1a", 0, 0, 0], ["Rb", "2d", "1/3", "2/3", 0.3276], ["Na", "1b", 0, 0, 0.5], ["Cr", "2d", "1/3", "2/3", 0.7649], ["O", "2d", "1/3", "2/3", 0.9731], ["O", "6i", 0.1845, 0.8155, 0.6919]]}}, "notes_on_the_results": {"notes": ["Through its 6 O, Na shares corners with 6 Cr. Through its 4 O, Cr shares corners with 3 Na. That count leaves out Rb.", "The relaxed crystal is itself among the listed phases, one from Alexandria.", "No moments survive from a start with parallel spins.", "The band gap is direct, at M."]}, "run_times": {"relaxation_and_ground_state": ["The learned potential PET-OMat, first guess at the structure, which DFT may not use (14 atoms): 8 s on 4 vCPUs (Intel Xeon).", "r²SCAN single point, 2 runs (14 atoms): 10 s (36 k-points, spin-polarised) and 12 s (240 k-points) on 4 vCPUs (Intel Xeon).", "r²SCAN relaxation (14 atoms, 36 k-points, 6 steps): 9 s on 4 vCPUs (Intel Xeon 6975P-C).", "r²SCAN single point with band energies, 2 runs (14 atoms, 36 k-points): 6 s (bands at 6 k-points) and 7 s (bands at 38 k-points) on 4 vCPUs.", "Together these used 3.5 vCPU-minutes."]}}